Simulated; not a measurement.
{"material": "Hf0.5Zr0.5O2 with uncompensated vacancies on 3.12% of the O sites, as a (111) film at +2% biaxial strain", "series": ["Hf0.5Zr0.5O2 with n uncompensated anion vacancies, in a cell of 32 formula units, as a (111) film at +2% strain: the number n changes", "Hf0.5Zr0.5O2 with 2 uncompensated anion vacancies, in a cell of 32 formula units, as a (111) film: the strain changes", "Fluorite oxides with 2 uncompensated anion vacancies, in a cell of 32 formula units, as a (111) film at +2% strain: the host changes"], "method": "Plane-wave PAW DFT in our DFT code, with static nuclei, in a neutral periodic cell of 32 formula units, Hf16Zr16O62. Structures were searched with the learned potential PET-MAD, which also proposed the steps, and relaxed on r²SCAN+rVV10's forces at the k-point (¼, ¼, ¼). Values in r²SCAN, PBEsol and LDA are each relaxed again in that functional, on its own lattice, and HSE06's are single points on the r²SCAN+rVV10 structures. Energies, gaps and charges are taken on four k-points that include Γ, after a search for lower electronic states, which also tries spin in the main method, and in the others if the gap is narrow. A gap is between the last filled and the first empty level there, a defect's included. The smooth cutoff is centred at 570 eV, or 510 eV in HSE06. The film is a bulk cell with no surfaces, whose plane is held at this strain from the same composition's stress-free polar phase (positive is tensile). It can stretch and shear out of that plane. The polar phase's long axis is a, its polar and spacer layers alternate along b, and its polar axis is c. Space groups are those of the pure oxides. Each phase was tested for a plateau by relaxing its atoms further, towards 0.001 eV/Å, and then its cell if they moved, and any fall of over 0.5 meV per formula unit was kept. The cations are in one fixed quasi-random arrangement. Coordinations are Hoppe's effective ones, with their weighted bond lengths. Uncompensated vacancies were put in one at a time, and r²SCAN+rVV10 tried each on every distinct site of each stress-free phase. The search for the tetragonal phase leans against forms in which Hf and Zr lose their eighth bond, and of two searches for a sevenfold phase, one that keeps it whole is preferred to one that half collapses. Each rival phase is clamped to the same plane, in the lowest of the orientations that fit it best. The polar phase has the film's named orientation, and is listed again in its own lowest one, which is the fair match for its rivals. Lattices are in the first one's axes. The orientations that are tried follow the pure phase's shape and symmetry, so with dopants or vacancies an untried one can lie lower. The other methods keep the main one's orientations, which needn't be their lowest, as the functionals differ in how far they favour a denser one. A phase that wasn't found may last in an orientation that fits less well. Two cells' levels are lined up by the mean electrostatic potential at their O atoms. There is no vibrational, surface or interface energy.", "known_errors": ["The checks against measurements give mean differences, for r²SCAN+rVV10 unless another method is named. Our marks were set beforehand. A value's is in brackets, and changes between compositions or stresses have to be within 50% of their size, with 80% going the right way.", "The polar phase's lattice constants, against measured ones of HfO2 with Ce, Y or Zr and of ZrO2: 0.6% off on 16 values (mark 1%). This met our marks.", "The HSE06 gap, against a film of Hf0.5Zr0.5O2: 6% too high on 1 value (mark 10%). This met our marks.", "The tetragonal phase's energy over the monoclinic's at 0 K, against the heats of that change in hot HfO2 and ZrO2: 28% too high on 2 values (mark 30%); the change is 98% off. This missed our marks.", "Whether the dopants with which one lab found a high remanent polarisation (Y, La, Sr, Ba, Nd, Sm and Er) favour polar over monoclinic HfO2, at 6.25%, more than those with a low one (Al, Ga, In, Mg, Co and Ni): 42 of 42 pairs go the right way. This met our marks. The order within either group wasn't tested.", "Which way HfO2's phases move with more Y, Sr, Ba, Mg or Ce, against experiment: 5 of 6 go the right way. This met our marks. The wrong one is Mg's.", "Other dopants weren't checked, nor the effects of vacancies or strain.", "VASP's r²SCAN+rVV10 differs by 6% on 23 energies (of 36 meV per formula unit on average).", "In undoped crystals, on 33 energies (of 47 meV per formula unit on average), the differences from the RPA are 6% for r²SCAN+rVV10, 33% for r²SCAN, 13% for PBEsol, 35% for LDA and 50% for HSE06.", "A doped cell's stress-free phases are searched twice, the second time harder. So a lower form may remain.", "Another quasi-random arrangement of the dopants changed 84 energies between phases by 24% on average, and 28 meV per formula unit at most."], "doubts": ["Some of these results are doubtful; see the notes after them."], "energy_over_the_polar_phase_meV_per_formula_unit": {"monoclinic (P2₁/c)": {"r²SCAN+rVV10": -11.7, "r²SCAN": -14.3, "PBEsol": -17.2, "LDA": -13.0, "HSE06": -6.7, "methods_agree_on_the_sign": "yes"}, "antipolar orthorhombic (Pbca)": {"r²SCAN+rVV10": -9.8, "r²SCAN": -5.5, "PBEsol": -8.6, "LDA": -11.2, "HSE06": -3.2, "methods_agree_on_the_sign": "yes"}, "tetragonal (P4₂/nmc)": {"r²SCAN+rVV10": 23.3, "r²SCAN": 22.0, "PBEsol": 20.9, "LDA": 16.2, "HSE06": 24.3, "methods_agree_on_the_sign": "yes"}, "best-oriented polar": {"r²SCAN+rVV10": 0.0, "r²SCAN": 0.0, "PBEsol": 0.0, "LDA": 0.0, "HSE06": 0.0, "methods_agree_on_the_sign": "too close to tell"}}, "lowest_of_these": {"r²SCAN+rVV10": "monoclinic or antipolar (within 2 meV)", "r²SCAN": "monoclinic", "PBEsol": "monoclinic", "LDA": "monoclinic or antipolar (within 2 meV)", "HSE06": "monoclinic"}, "changes": {"from": "Hf0.5Zr0.5O2 with uncompensated vacancies on 3.12% of the O sites, as a (111) film at 0% biaxial strain", "the monoclinic (P2₁/c) phase's energy over that of the polar phase in the film's named orientation, in meV per formula unit": {"methods_agree_on_the_sign": "yes", "note": "In the other case a cell that this rests on has partly collapsed towards another phase or variant."}, "the antipolar orthorhombic (Pbca) phase's energy over that of the polar phase in the film's named orientation, in meV per formula unit": {"r²SCAN+rVV10": 8.3, "r²SCAN": 9.0, "PBEsol": 7.2, "LDA": 6.6, "HSE06": 9.5, "methods_agree_on_the_sign": "yes"}, "the tetragonal (P4₂/nmc) phase's energy over that of the polar phase in the film's named orientation, in meV per formula unit": {"r²SCAN+rVV10": -20.7, "r²SCAN": -24.2, "PBEsol": -22.6, "LDA": -16.0, "HSE06": -20.3, "methods_agree_on_the_sign": "yes"}, "the best-oriented polar phase's energy over that of the polar phase in the film's named orientation, in meV per formula unit": {"r²SCAN+rVV10": 0.0, "r²SCAN": 0.0, "PBEsol": 0.0, "LDA": 0.0, "HSE06": 0.0, "methods_agree_on_the_sign": "too close to tell"}, "the polar phase's gap, in eV": {"r²SCAN+rVV10": -0.08, "r²SCAN": -0.08, "PBEsol": -0.08, "LDA": -0.08, "HSE06": -0.1, "methods_agree_on_the_sign": "yes"}, "the polar phase's last filled and first empty levels, in eV": {"HSE06": [0.03, -0.07]}}, "phases": {"polar orthorhombic (Pca2₁)": {"search": "PET-MAD relaxed 1 start, of which 1 kept this phase, and r²SCAN+rVV10 refined 2.", "r²SCAN+rVV10": {"a_b_c_A": [5.296, 5.086, 5.077], "angles_deg": [91.4, 91.4, 91.2], "volume_per_cation_site_A3": 34.16, "by_element": {"Hf": {"coordination": 6.6, "bond_A": 2.143, "bader_charge_e": 2.72}, "Zr": {"coordination": 6.3, "bond_A": 2.15, "bader_charge_e": 2.55}, "O": {"coordination": 3.4, "bond_A": 2.146, "bader_charge_e": -1.36}}, "mean_anion_shifts_from_fluorite_A": {"tetragonal_along_a": 0.371, "polar_along_c": 0.285, "antipolar_along_c": 0.282}, "mean_stress_in_the_plane_GPa": 6.8, "rms_shift_from_the_pure_phase_A": 0.05}, "r²SCAN": {"a_b_c_A": [5.311, 5.099, 5.092], "angles_deg": [91.4, 91.4, 91.2]}, "PBEsol": {"a_b_c_A": [5.286, 5.08, 5.068], "angles_deg": [91.4, 91.4, 91.3]}, "LDA": {"a_b_c_A": [5.241, 5.043, 5.025], "angles_deg": [91.4, 91.4, 91.3]}, "gap_eV": {"r²SCAN+rVV10": 1.65, "r²SCAN": 1.63, "PBEsol": 1.33, "LDA": 1.3, "HSE06": 2.26}, "lowest_sites_found": [{"what": "anion vacancy", "bonded_sites": ["Zr", "Zr", "Zr", "Zr"], "nearest_vacancy_A": 3.5}, {"what": "anion vacancy", "bonded_sites": ["Hf", "Zr", "Zr", "Zr"], "nearest_vacancy_A": 3.5}]}, "monoclinic (P2₁/c)": {"search": "PET-MAD relaxed 4 starts, of which 4 kept this phase, and r²SCAN+rVV10 refined 3.", "r²SCAN+rVV10": {"a_b_c_A": [5.1, 5.319, 4.948], "angles_deg": [90.1, 95.2, 90.8], "volume_per_cation_site_A3": 33.42, "by_element": {"Hf": {"coordination": 6.7, "bond_A": 2.127, "bader_charge_e": 2.72}, "Zr": {"coordination": 6.3, "bond_A": 2.136, "bader_charge_e": 2.52}, "O": {"coordination": 3.4, "bond_A": 2.128, "bader_charge_e": -1.35}}, "mean_stress_in_the_plane_GPa": -1.9}, "r²SCAN": {"a_b_c_A": [5.12, 5.329, 4.962], "angles_deg": [90.2, 95.2, 90.8]}, "PBEsol": {"a_b_c_A": [5.094, 5.316, 4.937], "angles_deg": [90.2, 95.3, 90.8]}, "LDA": {"a_b_c_A": [5.045, 5.279, 4.897], "angles_deg": [90.1, 95.3, 90.8]}, "gap_eV": {"r²SCAN+rVV10": 1.37, "r²SCAN": 1.34, "PBEsol": 1.05, "LDA": 1.03, "HSE06": 1.91}, "last_filled_and_first_empty_levels'_shifts_from_the_polar_phase_eV": {"HSE06": [0.4, 0.05]}, "lowest_sites_found": [{"what": "anion vacancy", "bonded_sites": ["Zr", "Zr", "Zr", "Zr"], "nearest_vacancy_A": 2.5}, {"what": "anion vacancy", "bonded_sites": ["Zr", "Zr", "Zr"], "nearest_vacancy_A": 2.5}]}, "antipolar orthorhombic (Pbca)": {"search": "PET-MAD relaxed 3 starts, of which 3 kept this phase, and r²SCAN+rVV10 refined 3.", "r²SCAN+rVV10": {"a_b_c_A": [5.284, 5.071, 5.084], "angles_deg": [91.5, 91.4, 91.6], "volume_per_cation_site_A3": 34.02, "by_element": {"Hf": {"coordination": 6.8, "bond_A": 2.148, "bader_charge_e": 2.72}, "Zr": {"coordination": 6.4, "bond_A": 2.158, "bader_charge_e": 2.55}, "O": {"coordination": 3.4, "bond_A": 2.152, "bader_charge_e": -1.36}}, "mean_stress_in_the_plane_GPa": 8.2}, "r²SCAN": {"a_b_c_A": [5.295, 5.084, 5.099], "angles_deg": [91.5, 91.5, 91.6]}, "PBEsol": {"a_b_c_A": [5.276, 5.065, 5.075], "angles_deg": [91.5, 91.4, 91.5]}, "LDA": {"a_b_c_A": [5.235, 5.026, 5.031], "angles_deg": [91.5, 91.4, 91.5]}, "gap_eV": {"r²SCAN+rVV10": 1.75, "r²SCAN": 1.73, "PBEsol": 1.39, "LDA": 1.35, "HSE06": 2.37}, "last_filled_and_first_empty_levels'_shifts_from_the_polar_phase_eV": {"HSE06": [-0.08, 0.03]}, "lowest_sites_found": [{"what": "anion vacancy", "bonded_sites": ["Zr", "Zr", "Zr", "Zr"], "nearest_vacancy_A": 3.6}, {"what": "anion vacancy", "bonded_sites": ["Hf", "Zr", "Zr", "Zr"], "nearest_vacancy_A": 3.6}]}, "tetragonal (P4₂/nmc)": {"search": "PET-MAD relaxed 3 starts, of which 3 kept this phase, and r²SCAN+rVV10 refined 4.", "r²SCAN+rVV10": {"a_b_c_A": [5.218, 5.095, 5.085], "angles_deg": [91.2, 92.2, 92.1], "volume_per_cation_site_A3": 33.74, "by_element": {"Hf": {"coordination": 6.3, "bond_A": 2.122, "bader_charge_e": 2.73}, "Zr": {"coordination": 6.3, "bond_A": 2.154, "bader_charge_e": 2.55}, "O": {"coordination": 3.3, "bond_A": 2.139, "bader_charge_e": -1.36}}, "mean_stress_in_the_plane_GPa": 2.3, "rms_shift_from_the_pure_phase_A": 0.23, "share_of_Hf_and_Zr_with_eight_bonds_of_those_that_vacancies_allow": 0.42}, "r²SCAN": {"a_b_c_A": [5.238, 5.109, 5.097], "angles_deg": [91.2, 92.2, 92.0]}, "PBEsol": {"a_b_c_A": [5.203, 5.089, 5.078], "angles_deg": [91.2, 92.3, 92.1]}, "LDA": {"a_b_c_A": [5.151, 5.051, 5.039], "angles_deg": [91.1, 92.3, 92.2]}, "gap_eV": {"r²SCAN+rVV10": 1.31, "r²SCAN": 1.31, "PBEsol": 0.99, "LDA": 0.9, "HSE06": 1.93}, "last_filled_and_first_empty_levels'_shifts_from_the_polar_phase_eV": {"HSE06": [0.39, 0.05]}, "lowest_sites_found": [{"what": "anion vacancy", "bonded_sites": ["Hf", "Zr", "Zr", "Zr"], "nearest_vacancy_A": 4.5}, {"what": "anion vacancy", "bonded_sites": ["Zr", "Zr", "Zr", "Zr"], "nearest_vacancy_A": 4.5}]}, "best-oriented polar": {"search": "PET-MAD relaxed 6 starts, of which 6 kept this phase, and r²SCAN+rVV10 refined 5.", "r²SCAN+rVV10": {"a_b_c_A": [5.296, 5.086, 5.077], "angles_deg": [91.4, 91.4, 91.2], "volume_per_cation_site_A3": 34.16, "by_element": {"Hf": {"coordination": 6.6, "bond_A": 2.143, "bader_charge_e": 2.72}, "Zr": {"coordination": 6.3, "bond_A": 2.15, "bader_charge_e": 2.55}, "O": {"coordination": 3.4, "bond_A": 2.146, "bader_charge_e": -1.36}}, "mean_stress_in_the_plane_GPa": 6.8}, "r²SCAN": {"a_b_c_A": [5.311, 5.098, 5.092], "angles_deg": [91.4, 91.4, 91.2]}, "PBEsol": {"a_b_c_A": [5.286, 5.081, 5.068], "angles_deg": [91.4, 91.4, 91.3]}, "LDA": {"a_b_c_A": [5.241, 5.043, 5.025], "angles_deg": [91.4, 91.4, 91.3]}, "gap_eV": {"r²SCAN+rVV10": 1.64, "r²SCAN": 1.63, "PBEsol": 1.33, "LDA": 1.3, "HSE06": 2.26}, "last_filled_and_first_empty_levels'_shifts_from_the_polar_phase_eV": {"HSE06": [0.0, 0.0]}}, "non-polar orthorhombic (Pbcn)": {"not_found": "It wasn't found without stress, so it wasn't tried as a film."}}, "r²SCAN+rVV10_structure_of_the_polar_phase": {"cell_A": [[10.59, -0.112, -0.137], [-0.114, 10.171, -0.137], [-0.114, -0.112, 10.152]], "fractional_positions": {"Hf": "0.0154 0.0088 0.9992; 0.0160 0.0113 0.4988; 0.9835 0.2410 0.7508; 0.0164 0.5107 0.4993; 0.9843 0.7431 0.2509; 0.2656 0.2434 0.4998; 0.2668 0.7427 0.4999; 0.4845 0.2430 0.2530; 0.4833 0.2407 0.7525; 0.5159 0.5099 0.0020; 0.5171 0.5098 0.4997; 0.4851 0.7407 0.2522; 0.7339 0.0057 0.7491; 0.7662 0.2396 0.0006; 0.7649 0.2417 0.4991; 0.7674 0.7420 0.9980", "Zr": "0.9851 0.2432 0.2520; 0.0139 0.5103 0.9947; 0.9889 0.7408 0.7479; 0.2342 0.0061 0.2504; 0.2324 0.0077 0.7465; 0.2645 0.2427 0.9995; 0.2333 0.5076 0.2478; 0.2326 0.5051 0.7499; 0.2651 0.7434 0.9994; 0.5162 0.0104 0.0006; 0.5162 0.0105 0.4986; 0.4854 0.7429 0.7528; 0.7344 0.0052 0.2500; 0.7337 0.5063 0.2500; 0.7301 0.5009 0.7529; 0.7677 0.7429 0.5022", "O": "0.1372 0.1401 0.1248; 0.1155 0.1430 0.3756; 0.1345 0.1465 0.6247; 0.1132 0.1419 0.8743; 0.0664 0.4078 0.1796; 0.1817 0.4109 0.4338; 0.0597 0.4110 0.6796; 0.1810 0.4107 0.9297; 0.1347 0.6428 0.1198; 0.1154 0.6448 0.3754; 0.1348 0.6452 0.6323; 0.0658 0.9061 0.1765; 0.1826 0.9093 0.4314; 0.0646 0.9113 0.6739; 0.1793 0.9054 0.9245; 0.3870 0.1081 0.1253; 0.3654 0.1086 0.3753; 0.3852 0.1070 0.6241; 0.3646 0.1070 0.8753; 0.3170 0.3408 0.1810; 0.4300 0.3423 0.4287; 0.3150 0.3369 0.6811; 0.4310 0.3425 0.9278; 0.3865 0.6059 0.1249; 0.3655 0.6068 0.3756; 0.3877 0.6078 0.6234; 0.3612 0.6083 0.8754; 0.3172 0.8396 0.1827; 0.4310 0.8401 0.4289; 0.3171 0.8414 0.6785; 0.4320 0.8420 0.9284; 0.6377 0.1429 0.1265; 0.6145 0.1444 0.3751; 0.6371 0.1425 0.6265; 0.6157 0.1420 0.8747; 0.5648 0.4080 0.1775; 0.6801 0.4067 0.4287; 0.5622 0.4050 0.6767; 0.6817 0.4070 0.9335; 0.6364 0.6434 0.1260; 0.6141 0.6423 0.3754; 0.6433 0.6363 0.6257; 0.6140 0.6402 0.8768; 0.5651 0.9072 0.1791; 0.6832 0.9114 0.4307; 0.5672 0.9063 0.6766; 0.6827 0.9064 0.9276; 0.8865 0.1061 0.1234; 0.8652 0.1080 0.3759; 0.8845 0.1053 0.6242; 0.8652 0.1035 0.8748; 0.8164 0.3404 0.1792; 0.9301 0.3419 0.4307; 0.8167 0.3403 0.6782; 0.9299 0.3371 0.9277; 0.8842 0.6073 0.1251; 0.8675 0.6031 0.3839; 0.8697 0.6056 0.8675; 0.8163 0.8391 0.1791; 0.9311 0.8444 0.4235; 0.8178 0.8383 0.6832; 0.9318 0.8386 0.9342"}}, "notes_on_the_results": {"doubts": ["The cell that is listed as tetragonal is so only on average. It has distorted with the cell's own period, and only 42% of the Hf and Zr that could have eight bonds keep them. An undistorted tetragonal phase would lie higher."]}, "run_times": ["one phase's search with PET-MAD, and its r²SCAN+rVV10 relaxations in our DFT code, 5 runs (96 atoms): 59 to 85 s each on 4 vCPUs (AMD EPYC).", "r²SCAN+rVV10 single points in our DFT code with a vacancy on each distinct site, and relaxations with steps from PET-MAD, 5 runs (94 to 95 atoms): 2,392 to 3,809 s each on 4 vCPUs (AMD EPYC).", "r²SCAN+rVV10 single points in our DFT code with a vacancy on each distinct site, and relaxations with steps from PET-MAD, 4 runs (94 to 95 atoms): 1,401 to 2,154 s each on 8 vCPUs (AMD EPYC).", "tighter r²SCAN+rVV10 relaxations of the phases in our DFT code, 6 runs (94 atoms): 56 to 163 s each on 8 vCPUs (AMD EPYC 9755, Intel Xeon).", "one phase's r²SCAN+rVV10 relaxations in our DFT code as a clamped film, with starts and steps from PET-MAD, 5 runs (94 atoms): 292 to 1,966 s each on 8 vCPUs (AMD EPYC, AMD EPYC 9755, Intel Xeon).", "r²SCAN+rVV10 single points in our DFT code, with a search for lower electronic states and Bader charges (94 atoms): 3,675 s on 8 vCPUs (AMD EPYC 9755).", "the phases, bands and saddle relaxed again in r²SCAN, in our DFT code, with steps from PET-MAD (94 atoms): 6,739 s on 8 vCPUs (AMD EPYC 9755).", "tighter r²SCAN relaxations of the phases in our DFT code (94 atoms): 384 s on 8 vCPUs (AMD EPYC 9755).", "r²SCAN single points in our DFT code, with a search for lower electronic states (94 atoms): 890 s on 8 vCPUs (AMD EPYC 9755).", "the phases, bands and saddle relaxed again in PBEsol, in our DFT code, with steps from PET-MAD (94 atoms): 4,208 s on 8 vCPUs (AMD EPYC 9755).", "tighter PBEsol relaxations of the phases in our DFT code (94 atoms): 473 s on 8 vCPUs (AMD EPYC 9755).", "PBEsol single points in our DFT code, with a search for lower electronic states (94 atoms): 211 s on 8 vCPUs (AMD EPYC 9755).", "the phases, bands and saddle relaxed again in LDA, in our DFT code, with steps from PET-MAD (94 atoms): 5,181 s on 8 vCPUs (AMD EPYC 9755).", "tighter LDA relaxations of the phases in our DFT code (94 atoms): 251 s on 8 vCPUs (AMD EPYC 9755).", "LDA single points in our DFT code, with a search for lower electronic states (94 atoms): 162 s on 8 vCPUs (AMD EPYC 9755).", "HSE06 single points in our DFT code, with a search for lower electronic states, 2 runs (94 atoms): 177 to 271 s each on one H100.", "r²SCAN+rVV10 single points in our DFT code, with a search for lower electronic states (94 atoms): 244 s on 8 vCPUs (AMD EPYC 9755)."]}